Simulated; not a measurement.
{"formula": "Nb2O2F3", "space_group": "C2/c", "property": "surface energy and band edges", "of": {"face": "(1 1 0)", "termination": "F, with F at 0.98 Å, Nb at 1.18 Å and O at 1.96 Å beneath it as cut"}, "method": {"name": "r²SCAN on a slab", "program": "dft", "known_error": "Magnets with a gap are untested, and on ten faces of other crystals ionisation energies were on average 0.8 eV too low in r²SCAN and 0.4 eV off in HSE06, and up to 1.7 and 1.1 too low."}, "notes": ["The slab was started in the crystal's magnetic order, and no other was tried at the face.", "The band edges given are the crystal's own.", "The surface stress is rough: in our test on one face of a metal, it went from 0.8 to 1.9 N/m with the mesh and the thickness.", "The cut isn't flat, but goes round some atoms.", "The cut breaks 10.6 Nb–F (2.12 Å), 5.3 Nb–O (2.06 Å) and 2.6 Nb–Nb (2.56 Å) bonds per nm², for the two new faces together.", "The slab's atoms weren't shaken in DFT, so any distortion that orders the orbitals at the face may have been missed. In our tests with a U on six faces whose ions have a choice of orbitals, shaking lowered two surface energies, by 12 and 23%.", "The slab is bare and stoichiometric. A learned potential (PET-OMat) chose its cut and starting positions, from which r²SCAN relaxed it, with its middle held. A reconstruction may have been missed.", "The remaining notes are on the crystal's structure and ground state.", "r²SCAN can choose the wrong magnetic order, or give one to a crystal that really has none."], "caution": "Some of these results are doubtful; see the notes after them.", "values": {"surface_energy_J_per_m2": 1.16, "ionisation_energy_eV": 4.73, "electron_affinity_eV": 4.42, "work_function_eV": 4.53, "gap_at_face_eV": 0.0, "tensile_surface_stress_averaged_over_directions_N_per_m": 0.5, "outer_atoms_move_out_from_slab_middle_A": {"F": 0.23}}, "structure": {"cell": {"a": 12.983, "b": 5.188, "c": 5.721, "beta": 110.3}, "sites": [["Nb", "8f", 0.1599, 0.2453, 0.3134], ["O", "8f", 0.2008, 0.0409, 0.6402], ["F", "4e", 0, 0.1087, 0.25], ["F", "8f", 0.103, 0.4501, 0.9707]], "relaxed_in": "r²SCAN", "starting_structure": "a measured one from the Crystallography Open Database", "slab": {"atoms": 140, "thickness_A": 23.9, "surface_cell": {"a": 5.72, "b": 13.29, "gamma": 84.7}}}, "ground_state": {"method": "r²SCAN", "program": "dft", "energy_above_hull_meV_per_atom": 0, "magnetic_order": "antiferromagnetic", "kind_of_order_is_decided_in_this_method": false}, "notes_on_the_results": {"notes": ["Relaxing forms new Nb–F bonds of 2.15 Å in place of severed ones.", "It moves F atoms by up to 1.9 Å, so the values are of a face that has rearranged, and may no longer end as it was cut.", "The slab has no gap. That may be because its faces have states of their own, but also because its d or f electrons have filled other orbitals than in the crystal, so all its values are doubtful.", "A calculation of the band edges in HSE06 failed.", "The remaining notes are on the crystal's structure and ground state.", "The magnetic order is undecided, since the lowest states are too close to rank with confidence.", "The gap depends on the order: in r²SCAN and on the same k-points, another state, with a net moment of 1.0 μB per formula unit, has a gap that is 0.07 eV narrower.", "In r²SCAN, a gap as narrow as this crystal's is often half the real one, or less."]}, "run_times": {"this_property": ["The learned potential PET-OMat, first guess at the structure, which DFT may not use (28 atoms): 8 s on 4 vCPUs (Intel Xeon).", "The learned potential PET-OMat, screening and relaxations of candidate slabs, 4 runs: from 69 s (at most 96 atoms, 1 face) to 10 min (at most 200 atoms, 7 faces) on 16 vCPUs, summing to 18 min.", "r²SCAN relaxation in a fixed cell, 8 runs (spin-polarised, cell with vacuum): from 90 s (56 atoms, 10 k-points, 8 steps) to 5.9 min (84 atoms, 21 k-points, 6 steps) on 16 vCPUs (AMD EPYC), summing to 26 min.", "r²SCAN relaxation in a fixed cell (140 atoms, 21 k-points, spin-polarised, cell with vacuum, 6 steps): 7.8 min on 32 vCPUs (AMD EPYC).", "r²SCAN single point, 13 runs: from 13 s (28 atoms, 126 k-points) to 7.1 min (84 atoms, 55 k-points, spin-polarised, cell with vacuum) on 16 vCPUs (AMD EPYC), summing to 23 min.", "r²SCAN single point (140 atoms, 50 k-points, spin-polarised, cell with vacuum): 15 min on 32 vCPUs (Intel Xeon).", "r²SCAN single point with band energies, 4 runs (spin-polarised): from 10 s (28 atoms, 24 k-points, bands at 1 k-point) to 5.7 min (84 atoms, 55 k-points, bands at 22 k-points, cell with vacuum) on 16 vCPUs (AMD EPYC), summing to 12 min.", "HSE06 single point with band energies (28 atoms, 24 k-points, bands at 4 k-points, spin-polarised): 75 s on 16 vCPUs (AMD EPYC).", "HSE06 single point, 2 runs (56 atoms, cell with vacuum): 48 min (6 k-points, spin-polarised) and 2.8 h (8 k-points) on 16 vCPUs (AMD EPYC).", "HSE06 single point, unfinished (84 atoms, 8 k-points, spin-polarised, cell with vacuum): 5.3 h on 32 vCPUs (AMD EPYC).", "Together these used 260 vCPU-hours.", "These runs were for 3 cuts of its faces together."]}}